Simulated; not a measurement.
{"formula": "ZnTe", "space_group": "F-43m", "property": "an insulator's optical gap, which is its quasiparticle gap less the exciton's binding", "method": {"name": "G₀W₀ with the Wannier–Mott model, starting from the crystal as relaxed in r²SCAN+rVV10", "program": "dft", "as_run": ["Optical gap by G₀W₀, with the Wannier–Mott model in place of the Bethe–Salpeter equation, in the DFT code, from r²SCAN's states on its structure from r²SCAN+rVV10. Spin–orbit coupling, phonons and the ions' screening are left out."], "by_quantity": ["optical gap: G₀W₀ and the Wannier–Mott model, for the lowest exciton, which may be dark or indirect; with the binding by the Wannier–Mott model"], "in_general": "The lowest singlet exciton's binding energy is taken off G₀W₀'s gap from r²SCAN, which copper can make 1 eV too low. Spin–orbit coupling, phonons and the ions' screening are left out. The result missed 45 measured optical gaps above 3 eV by 0.4 eV on average, against HSE06's 0.8. It was 0.3 eV too high in d⁰ and f⁰ oxides under 5 eV, probably partly because our basis is incomplete, and averaged 0.3 too low above 5 eV. The DFT code calculates the quasiparticle levels and solves the equation. Our own scripts extrapolate both in k-points and basis, subtract the binding from the gap, and use the Wannier–Mott formula for an exciton that is too wide.", "caveats": ["No parameter was fitted to measurement, but r²SCAN is G₀W₀'s usual start here because it came nearest to measured gaps in tests, which may have included this crystal."]}, "notes": ["Optical gap by G₀W₀, with the Wannier–Mott model in place of the Bethe–Salpeter equation, in the DFT code, from r²SCAN's states on its structure from r²SCAN+rVV10. Spin–orbit coupling, phonons and the ions' screening are left out."], "structure": {"cell": {"a": 6.082}, "sites": [["Zn", "4a", 0, 0, 0], ["Te", "4c", 0.25, 0.25, 0.25]], "relaxed_in": "r²SCAN+rVV10", "starting_structure": "a measured one from the Crystallography Open Database"}, "values": {"optical_gap_by_G₀W₀_and_the_Wannier–Mott_model_in_eV": "2.62 (with the binding by the Wannier–Mott model)", "energy_of_the_lowest_direct_exciton_by_G₀W₀_and_the_Wannier–Mott_model_in_eV": 2.62, "excess_of_the_least_direct_gap_over_the_band_gap_by_G₀W₀_before_the_exciton_in_eV": 0, "binding_energy_of_the_exciton_that_the_optical_gap_counts_in_eV": "0.02 (by the Wannier–Mott model)", "band_gap_by_G₀W₀_before_the_exciton_in_eV": 2.64, "is_found_to_have_a_dark_or_weak_lowest_exciton_with_no_bright_line_within_0.4_eV_(counted_as_no_if_its_brightness_isn't_calculated)": false}, "notes_on_the_results": {"notes": ["Band gap by G₀W₀: 2.64 eV, direct, at Γ.", "The bands' curvature at r²SCAN's least direct gap suggests an exciton with a radius of 54 Å, too wide for the equation's k-meshes, so the equation wasn't tried. The Wannier–Mott model stands in, with r²SCAN's masses and an electronic permittivity of 7.83 by perturbation theory. It gives a binding energy of 0.02 eV. The exciton's brightness isn't calculated.", "Optical gap: 2.62 eV, with a numerical error of about 0.08 eV.", "Spin–orbit coupling narrows r²SCAN's gap by 0.27 eV, which isn't included."], "on_the_method": {"caveats": ["The bands' curvature at r²SCAN's least direct gap suggests an exciton with a radius of 54 Å, too wide for the equation's k-meshes, so the equation wasn't tried. The Wannier–Mott model stands in, with r²SCAN's masses and an electronic permittivity of 7.83 by perturbation theory. It gives a binding energy of 0.02 eV."], "uncertainty_of_the_calculation": {"optical gap": "0.08 eV"}}}, "run_times": {"this_calculation": ["G₀W₀@r²SCAN quasiparticle energies with their ground state, 6 runs (2 atoms): from 2 s (2×2×2 k-mesh, 142 bands, 100 eV screening cutoff) to 3.7 min (2×2×2 k-mesh, 1,895 bands, 600 eV screening cutoff) on 4 vCPUs (Intel Xeon), summing to 5.8 min.", "r²SCAN single point, 2 runs (2 atoms): 2 s (6×6×6 k-mesh) and 2 s (9×9×9 k-mesh) on 4 vCPUs (Intel Xeon).", "r²SCAN single point with band energies, 4 runs (2 atoms): from 2 s (6×6×6 k-mesh, bands at 45 k-points) to 3 s (9×9×9 k-mesh, bands at 53 k-points) on 4 vCPUs (Intel Xeon), summing to 9 s.", "r²SCAN DFPT permittivity and Born charges with their ground state (2 atoms, 7×7×7 k-mesh, 8×8×8 k-mesh for the field's response in a reduced basis, 12×12×12 k-mesh for the sum of the electric susceptibility): 22 s on 4 vCPUs (Intel Xeon).", "r²SCAN+SOC single point with band energies (2 atoms, 6×6×6 k-mesh, with a search for the band edges over many further k-points): 9 s on 4 vCPUs (Intel Xeon).", "Together these used 26 vCPU-minutes."]}}